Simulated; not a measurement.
{"material": "amorphous Ge₉Te₈₄S₇", "nominal_atomic_percent": {"Ge": 9.0, "S": 7.0, "Te": 84.0}, "how_its_cells_were_made": "A learned potential (a NEP) cooled 6 melts of about 100 atoms (starting temperature 1200 K) at 0.7 K/ps, under 0.3 GPa, and another, PET-MAD, annealed them. VASP, in r²SCAN+rVV10 without spin, then relaxed each glass's atoms and volume at 0 K. The melts were cooled under a load, which was chosen to bring six trial glasses near their measured densities. So fast a quench leaves more disorder than a real glass has, and the composition may really crystallise or unmix.", "cell": "Number 4 of 6. One cell's values scatter about the glass's.", "atoms_in_the_cell": {"Ge": 9, "S": 7, "Te": 84}, "structure": {"method": "A learned potential's quench, last relaxed in r²SCAN+rVV10 by our DFT code.", "cubic_cell_side_angstrom": 15.281, "positions_angstrom": {"Ge": [[14.33, 4.51, 11.46], [3.45, 14.45, 10.5], [9.4, 11.19, 1.34], [12.72, 10.1, 9.34], [8.89, 15.27, 11.86], [13.27, 10.22, 12.78], [11.42, 12.8, 11.37], [10.73, 0.11, 13.49], [13.34, 2.38, 13.86]], "S": [[12.49, 14.3, 12.61], [12.71, 12.38, 9.61], [11.12, 2.28, 13.58], [14.4, 2.3, 11.89], [11.13, 10.93, 12.51], [9.45, 13.5, 10.58], [13.97, 9.15, 10.93]], "Te": [[8.36, 10.62, 8.62], [1.73, 3.02, 15.26], [14.21, 0.43, 0.1], [12.89, 8.5, 14.66], [7.84, 5.91, 9.0], [6.45, 4.82, 3.84], [15.01, 0.02, 8.56], [3.71, 12.16, 1.29], [5.62, 12.01, 3.29], [4.98, 6.76, 13.55], [8.39, 2.25, 1.15], [11.25, 0.88, 9.24], [11.78, 12.26, 0.81], [2.1, 12.87, 8.97], [4.8, 15.24, 0.82], [3.53, 1.74, 9.86], [2.56, 14.51, 12.97], [8.0, 1.9, 5.99], [13.43, 8.31, 3.4], [11.29, 7.1, 6.56], [4.61, 14.15, 4.99], [3.59, 10.75, 10.21], [5.83, 13.29, 10.61], [14.25, 10.13, 7.24], [13.27, 4.68, 14.97], [1.27, 13.68, 4.26], [0.19, 5.72, 13.47], [7.5, 9.18, 6.4], [9.3, 5.09, 6.87], [10.62, 1.59, 5.16], [12.66, 1.5, 2.13], [3.77, 4.52, 3.01], [6.21, 7.57, 3.84], [3.33, 1.92, 12.87], [6.57, 1.01, 2.8], [1.47, 8.34, 0.24], [0.64, 6.4, 6.58], [14.76, 2.37, 3.73], [6.19, 8.73, 1.24], [14.23, 14.1, 6.19], [8.64, 4.97, 13.37], [11.28, 13.27, 6.78], [4.38, 4.11, 0.26], [15.1, 11.98, 13.46], [2.05, 6.76, 11.14], [7.43, 0.0, 8.01], [11.07, 7.21, 13.06], [12.03, 10.76, 5.66], [0.62, 4.48, 2.44], [2.37, 8.9, 8.5], [9.08, 11.14, 3.91], [6.75, 3.17, 12.44], [7.8, 9.83, 12.58], [10.11, 8.12, 3.31], [1.76, 10.04, 13.31], [1.32, 10.65, 4.62], [7.63, 4.95, 0.7], [2.27, 2.36, 5.88], [6.47, 14.92, 12.75], [6.6, 13.03, 6.59], [4.4, 4.94, 11.56], [8.85, 2.14, 10.37], [14.53, 10.61, 1.95], [3.5, 10.01, 6.19], [0.85, 4.82, 9.52], [10.13, 14.21, 4.41], [3.42, 9.35, 2.0], [12.51, 5.4, 4.68], [9.27, 8.61, 0.68], [5.9, 8.32, 11.33], [10.36, 8.86, 9.35], [7.83, 12.76, 15.12], [0.9, 7.72, 4.02], [2.3, 0.67, 1.65], [11.92, 5.37, 10.91], [10.54, 5.33, 2.7], [3.04, 5.02, 6.4], [5.86, 7.36, 7.68], [14.75, 2.6, 7.6], [14.09, 13.21, 2.91], [5.83, 10.99, 14.22], [4.56, 1.32, 7.15], [10.31, 14.67, 0.71], [12.13, 3.36, 8.5]]}}, "density": {"method": "The volume that VASP's r²SCAN+rVV10 gave after the learned potential's quench.", "known_error": "It was about 4% under the measured density in 32 chalcogenide glasses and films.", "g_per_cm3": 5.4}, "thermal_conductivity": {"method": "Calculated by the harmonic theory of Allen and Feldman, in r²SCAN+rVV10 without spin, by our plane-wave PAW DFT code. That relaxed the cell's atoms again at its volume, to 0.003 eV/Å, and found its force constants by perturbation theory, at 300 eV and Γ. They were interpolated to 4×4×4 wavevectors, with the long-ranged forces of the Born charges. A mode's diffusivity sums its couplings to the others by the heat flux, and we gave that sum's delta function a Gaussian's standard deviation of 0.27 meV, which is four spacings of the lower half of the modes. The modes have Bose–Einstein statistics, and the structure is frozen at every temperature. Anharmonicity, the long free paths of sound waves, any electrons' heat and a film's interfaces are left out.", "known_error": "It usually reads low, and it failed its check on changes. For about 35 chalcogenide glasses and films at room temperature, it gave a median of about 0.75 of the measured value, and 0.6 to 1.15 for eight in ten. Most bulk selenides read about 0.7, as did Ge₂Sb₂Te₅, the best-measured film, while one laboratory's films and two Te-rich glasses mostly read high. It followed the changes among bulk Ge–Ga–Se glasses, but among like tellurides it did worse than assuming none. Other temperatures are unchecked, and many such glasses soften or crystallise below 600 K.", "cautions": ["Some of these results are doubtful; see the notes after them."], "at_300_k_w_per_m_k": 0.131, "along_x_y_and_z_at_300_k_w_per_m_k": [0.13, 0.134, 0.131], "by_temperature_w_per_m_k": {"100 K": 0.125, "150 K": 0.129, "200 K": 0.13, "250 K": 0.131, "300 K": 0.131, "400 K": 0.132, "500 K": 0.132, "600 K": 0.132}, "notes_on_the_results": {"cautions": ["In this cell, some interpolated modes away from Γ are imaginary, and are left out."]}}, "dielectric_response": {"method": "Perturbation theory in r²SCAN+rVV10 by our DFT code, on one shifted k-point, with the ions' part from the harmonic modes at Γ. One soft mode can dominate that part in a cell.", "known_error": "These weren't checked against measurements, and defect levels in a quenched cell's gap can inflate them. In 99 chalcogenide cells the electronic constant was a median 6% above that of a method in VASP, and the static one 9%. In this cell, the program warned that the k-points may be too few for this response.", "electronic_dielectric_constant": 17.9, "static_dielectric_constant": 33.5, "mean_born_charges_e": {"Ge": 2.52, "S": -2.06, "Te": -0.1}}, "run_times": ["r²SCAN+rVV10 relaxation, perturbation theory with a field and Allen–Feldman sums in our DFT code (100 atoms): 3,391 s on 16 vCPUs (AMD EPYC)."]}